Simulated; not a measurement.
{"series": "Ions by the loss of NMe3 from M(NMe3), in the gas", "what_changes": "the central atom, M", "about": "These values are gathered from the members' own records, and the series may have further members that aren't given here. A pair of members is compared in the methods that have both. The methods disagree on it if two put it in opposite orders, each by more than any stated margin, and it's otherwise too close to tell if one is within that margin. Signs are counted likewise. A percentage is null where the mean size is within the margin. Agreement between methods doesn't show that they're right.", "quantities": [{"quantity": "the threshold at 0 K of dissociative ionisation, in eV", "methods_and_checks": ["A threshold is the least energy that an electron has to bring for the parts at rest, with no barrier or resonance calculated, and a negative one means that the step gives out energy. Single points in PySCF, in a triple-zeta basis with diffuse functions (quadruple zeta for CCSD(T)), on ωB97X-D3(BJ) structures, with a shared spin–orbit shift and, unless the value is vertical, zero-point energy. A member may never have been made. Each ion has the lowest form that any start reached. Other isomers weren't searched for, and may lie lower. The check that follows covers only the members that are marked as within it. On 16 measured thresholds of dissociative ionisation (of halomethanes, three hydrides and three carbonyls), ωB97M-V is off by a mean of 0.25 eV (2.1%), which passes the limit of 3% that was set beforehand, as do its trends."], "members": [{"member": "e⁻ + B(NMe3) → B⁺ + NMe3 + 2 e⁻", "ωB97M-V": 9.15, "PBE0-D3(BJ)": 9.73, "r²SCAN-D4": 9.87, "B2GP-PLYP-D3(BJ)": 9.37, "CCSD(T)": 9.14}, {"member": "e⁻ + Al(NMe3) → Al⁺ + NMe3 + 2 e⁻", "note": "ωB97M-V is 0.40 eV from CCSD(T) for this value, so the main value is unsure.", "ωB97M-V": 6.22, "PBE0-D3(BJ)": 6.8, "r²SCAN-D4": 6.86, "B2GP-PLYP-D3(BJ)": 6.53, "CCSD(T)": 6.63}, {"member": "e⁻ + Ga(NMe3) → Ga⁺ + NMe3 + 2 e⁻", "ωB97M-V": 6.35, "PBE0-D3(BJ)": 6.59, "r²SCAN-D4": 6.74, "B2GP-PLYP-D3(BJ)": 6.51, "CCSD(T)": 6.48}, {"member": "e⁻ + In(NMe3) → In⁺ + NMe3 + 2 e⁻", "ωB97M-V": 6.1, "PBE0-D3(BJ)": 6.24, "r²SCAN-D4": 6.35, "B2GP-PLYP-D3(BJ)": 6.19, "CCSD(T)": 6.14}], "agreement": {"margin": 0.05, "all methods": {"on_each_member's_sign": {"agree": 4, "disagree": 0}, "on_each_pair's_order": {"agree": 5, "disagree": 1}}, "PBE0-D3(BJ) against ωB97M-V": {"on_each_member's_sign": {"agree": 4, "disagree": 0}, "on_each_pair's_order": {"agree": 5, "disagree": 1}, "mean_difference": 0.385, "mean_absolute_difference_as_percent_of_the_mean_size": 5.5, "mean_absolute_difference_in_changes_between_members_as_percent_of_their_mean_size": 17.9}, "r²SCAN-D4 against ωB97M-V": {"on_each_member's_sign": {"agree": 4, "disagree": 0}, "on_each_pair's_order": {"agree": 5, "disagree": 1}, "mean_difference": 0.5, "mean_absolute_difference_as_percent_of_the_mean_size": 7.2, "mean_absolute_difference_in_changes_between_members_as_percent_of_their_mean_size": 17.9}, "B2GP-PLYP-D3(BJ) against ωB97M-V": {"on_each_member's_sign": {"agree": 4, "disagree": 0}, "on_each_pair's_order": {"agree": 5, "disagree": 0, "too_close_to_tell": 1}, "mean_difference": 0.195, "mean_absolute_difference_as_percent_of_the_mean_size": 2.8, "mean_absolute_difference_in_changes_between_members_as_percent_of_their_mean_size": 7.8}, "CCSD(T) against ωB97M-V": {"on_each_member's_sign": {"agree": 4, "disagree": 0}, "on_each_pair's_order": {"agree": 5, "disagree": 1}, "mean_difference": 0.143, "mean_absolute_difference_as_percent_of_the_mean_size": 2.1, "mean_absolute_difference_in_changes_between_members_as_percent_of_their_mean_size": 14.5}}}, {"quantity": "the threshold at 0 K of dissociative attachment, with the electron on what remains, in eV", "methods_and_checks": ["A threshold is the least energy that an electron has to bring for the parts at rest, with no barrier or resonance calculated, and a negative one means that the step gives out energy. Single points in PySCF, in a triple-zeta basis with diffuse functions (quadruple zeta for CCSD(T)), on ωB97X-D3(BJ) structures, with a shared spin–orbit shift and, unless the value is vertical, zero-point energy. A member may never have been made. Each ion has the lowest form that any start reached. Other isomers weren't searched for, and may lie lower. Thresholds of attachment aren't checked against measurements."], "members": [{"member": "e⁻ + B(NMe3) → B⁻ + NMe3", "ωB97M-V": 0.58, "PBE0-D3(BJ)": 0.62, "r²SCAN-D4": 0.53, "B2GP-PLYP-D3(BJ)": 0.68, "CCSD(T)": 0.66}, {"member": "e⁻ + Al(NMe3) → Al⁻ + NMe3", "ωB97M-V": 0.24, "PBE0-D3(BJ)": 0.21, "r²SCAN-D4": 0.11, "B2GP-PLYP-D3(BJ)": 0.34, "CCSD(T)": 0.23}, {"member": "e⁻ + Ga(NMe3) → Ga⁻ + NMe3", "note": "One determinant may give only part of the spin–orbit lowering of the free Ga⁻, so thresholds that produce it may be too high.", "ωB97M-V": 0.26, "PBE0-D3(BJ)": 0.22, "r²SCAN-D4": 0.16, "B2GP-PLYP-D3(BJ)": 0.39, "CCSD(T)": 0.25}, {"member": "e⁻ + In(NMe3) → In⁻ + NMe3", "note": "One determinant may give only part of the spin–orbit lowering of the free In⁻, so thresholds that produce it may be too high.", "ωB97M-V": 0.1, "PBE0-D3(BJ)": 0.04, "r²SCAN-D4": -0.01, "B2GP-PLYP-D3(BJ)": 0.23, "CCSD(T)": 0.09}], "agreement": {"margin": 0.05, "all methods": {"on_each_member's_sign": {"agree": 3, "disagree": 0, "too_close_to_tell": 1}, "on_each_pair's_order": {"agree": 5, "disagree": 0, "too_close_to_tell": 1}}, "PBE0-D3(BJ) against ωB97M-V": {"on_each_member's_sign": {"agree": 3, "disagree": 0, "too_close_to_tell": 1}, "on_each_pair's_order": {"agree": 5, "disagree": 0, "too_close_to_tell": 1}, "mean_difference": -0.0225, "mean_absolute_difference_as_percent_of_the_mean_size": 14.4, "mean_absolute_difference_in_changes_between_members_as_percent_of_their_mean_size": 21.2}, "r²SCAN-D4 against ωB97M-V": {"on_each_member's_sign": {"agree": 3, "disagree": 0, "too_close_to_tell": 1}, "on_each_pair's_order": {"agree": 5, "disagree": 0, "too_close_to_tell": 1}, "mean_difference": -0.0975, "mean_absolute_difference_as_percent_of_the_mean_size": 33.1, "mean_absolute_difference_in_changes_between_members_as_percent_of_their_mean_size": 17.1}, "B2GP-PLYP-D3(BJ) against ωB97M-V": {"on_each_member's_sign": {"agree": 4, "disagree": 0}, "on_each_pair's_order": {"agree": 5, "disagree": 0, "too_close_to_tell": 1}, "mean_difference": 0.115, "mean_absolute_difference_as_percent_of_the_mean_size": 39.0, "mean_absolute_difference_in_changes_between_members_as_percent_of_their_mean_size": 8.2}, "CCSD(T) against ωB97M-V": {"on_each_member's_sign": {"agree": 4, "disagree": 0}, "on_each_pair's_order": {"agree": 5, "disagree": 0, "too_close_to_tell": 1}, "mean_difference": 0.0125, "mean_absolute_difference_as_percent_of_the_mean_size": 9.3, "mean_absolute_difference_in_changes_between_members_as_percent_of_their_mean_size": 18.5}}}]}